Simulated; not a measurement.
{"formula": "Na2Ge3P3", "space_group": "C2/m", "property": "relaxed structure and formation energy", "method": {"name": "r²SCAN", "program": "dft", "known_error": "On compounds other than oxides and halides in our tests, it missed measured formation enthalpies by 0.06 eV per atom and volumes by 1.6% on average. Its competing phases and elements may have used any of our builds. Put on one zero, their energies agreed within 0.13 meV per atom in nine of ten, but about one magnetic run in fifty ended in another state."}, "notes": ["A learned potential took the relaxation's first steps, and DFT finished it. No distortion of lower symmetry was looked for, except any that an order of spins or orbitals brings, so the crystal may be unstable against one.", "The hull is built from a list of measured and predicted phases of these elements, in the same method. Most of those were relaxed by a learned potential and then loosely by DFT, which in a few left the potential's cell as it was.", "A label such as Na1 counts that element's sites, in the structure's order.", "The formation energy is relative to bcc Na, diamond Ge and black P (measured enthalpies usually start from red P or else from white P, which lies higher).", "Our list of phases has no other structure of this formula, so none was compared.", "The gap in r²SCAN is typically 20 to 30% too narrow, by our tests."], "values": {"formation_energy_eV_per_atom": -0.324, "energy_above_hull_meV_per_atom": 0, "cohesive_energy_eV_per_atom": 3.32, "band_gap_eV": 1.39, "gap_is_direct": false, "least_direct_gap_eV": 1.73, "density_g_per_cm3": 3.28, "volume_Å3_per_atom": 22.6, "magnetic_order": "none", "dimensions_of_bonding": 3, "is_polar": false, "nearest_neighbours_Å": {"Ge–P": 2.32, "Na–P": 2.97}, "neighbours": {"Na1": "5 P (2 at 2.97, 2 at 3.02 and 1 at 3.23 Å)", "Na2": "4 P (2 at 3.01 and 2 at 3.04 Å) [NaP₄, all to one side, with angles of 73, 74, 104 and 165°]", "Ge1": "2 P at 2.38 Å and 1 Ge at 2.56 Å", "Ge2": "2 P at 2.36 Å and 2 Ge at 2.46 and 2.56 Å", "Ge3": "4 P (2 at 2.32, 1 at 2.33 and 1 at 2.37 Å) [GeP₄ tetrahedron, angles 102 to 113°]", "P1": "2 Ge at 2.32 Å (102° apart) and 5 Na (2 at 3.01, 2 at 3.02 and 1 at 3.23 Å)", "P2 and P3": "3 Ge at 2.33 to 2.38 Å and 2 Na at 2.97 to 3.04 Å"}, "shortest_distances_of_other_pairs_Å": {"Na–Ge": 3.2, "Na–Na": 3.62}, "lowest_mixture_of_other_formulas": [{"formula": "NaGeP", "space_group": "R3m", "share_of_atoms": 0.562, "formation_energy_eV_per_atom": -0.367, "structure_is_from": "OQMD"}, {"formula": "NaGe3P3", "space_group": "Pmc2_1", "share_of_atoms": 0.438, "formation_energy_eV_per_atom": -0.222, "structure_is_from": "the Materials Project"}], "energy_above_that_mixture_meV_per_atom": -21}, "structure": {"cell": {"a": 17.614, "b": 3.615, "c": 11.374, "beta": 93.06}, "sites": [["Na", "4i", 0.1531, 0, 0.0345], ["Na", "4i", 0.1674, 0, 0.3608], ["Ge", "4i", 0.01, 0, 0.207], ["Ge", "4i", 0.0433, 0, 0.5885], ["Ge", "4i", 0.3273, 0, 0.2376], ["P", "4i", 0.2522, 0, 0.804], ["P", "4i", 0.373, 0, 0.4373], ["P", "4i", 0.4356, 0, 0.1288]], "relaxed_in": "r²SCAN", "before_relaxation": {"source": "a calculated one from the Open Quantum Materials Database", "space_group": "C2/m", "cell": {"a": 17.723, "b": 3.633, "c": 11.421, "beta": 92.75}, "sites": [["Na", "4i", 0.1542, 0, 0.0359], ["Na", "4i", 0.1689, 0, 0.3617], ["Ge", "4i", 0.0119, 0, 0.2053], ["Ge", "4i", 0.0429, 0, 0.5895], ["Ge", "4i", 0.3291, 0, 0.2367], ["P", "4i", 0.2512, 0, 0.8045], ["P", "4i", 0.3731, 0, 0.4374], ["P", "4i", 0.4374, 0, 0.126]]}}, "notes_on_the_results": {"notes": ["Through its 5 P, Na1 shares edges with 5 Na and 4 Ge, and corners with 4 Na (Na–P–Na 118 to 143°) and 4 Ge. Through its 4 P, Na2 shares edges with 3 Na and 2 Ge, and corners with 4 Na (Na–P–Na 118 to 143°) and 6 Ge. Through their 2 P, Ge1 and Ge2 each share an edge with 1 Na, and corners with 2 Na and 4 Ge (Ge–P–Ge 94 to 105°). Through its 4 P, Ge3 shares edges with 4 Na, and corners with 6 Na and 6 Ge (Ge–P–Ge 94 to 105°).", "The relaxed crystal is itself among the listed phases, one from OQMD.", "No moments survive from a start with parallel spins.", "The band gap is indirect, from a point near k = (1, 0.05, 0) to a point near k = (0.01, 0.36, 0.48). The least direct gap lies at a point near k = (1, 0, −0.22). Here k is in the reciprocal axes of the conventional cell."]}, "run_times": {"relaxation_and_ground_state": ["r²SCAN single point, 2 runs (16 atoms): 8 s (48 k-points, spin-polarised) and 8 s (120 k-points) on 16 vCPUs (AMD EPYC).", "r²SCAN relaxation (16 atoms, 48 k-points, 8 steps): 16 s on 16 vCPUs (AMD EPYC).", "r²SCAN single point with band energies, 3 runs (16 atoms, 48 k-points): from 10 s (bands at 46 k-points) to 14 s (bands at 63 k-points) on 16 vCPUs (AMD EPYC), summing to 36 s.", "Together these used 18 vCPU-minutes."]}}